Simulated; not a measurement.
{"formula": "KNbO3", "space_group": "Pm-3m", "property": "cell", "units": {"volume": "Å³ per atom", "a": "Å"}, "notes": ["A calculated cell leaves out zero-point and thermal expansion, unless its method names them.", "The starting structure is a calculated one from the Materials Project, with 5 atoms in the primitive cell.", "A method without structure_from relaxed the crystal itself. Its time sums all of its runs on this crystal, with any search of magnetic orders. A method with structure_from starts from that ground state, whose runs its time leaves out, and so does one with relaxed_again_from, which then relaxes the crystal by its own method. Runs on elements and free atoms, which many crystals share, are mostly left out too. Machines differ, so like runs' times can differ severalfold. K-points are counted before symmetry."], "calculated": {"the local density approximation": [{"method": "LDA", "program": "our DFT code", "values": {"volume": 12.36, "a": 3.954}, "vCPU_hours": 0.021, "longest_run": "Our DFT code, LDA relaxation (5 atoms, 128 k-points, 4 steps): 2 s on 4 vCPUs (Intel Xeon)"}], "GGAs": [{"method": "AM05", "program": "VASP 6.6.1", "values": {"volume": 12.72, "a": 3.992}}, {"method": "BLYP", "program": "our DFT code", "values": {"volume": 13.39, "a": 4.061}, "vCPU_hours": 0.023, "longest_run": "Our DFT code, BLYP relaxation (5 atoms, 128 k-points, 5 steps): 5 s on 4 vCPUs (Intel Xeon)"}, {"method": "PBE", "program": "our DFT code", "values": {"volume": 13.06, "a": 4.027}, "vCPU_hours": 0.023, "longest_run": "Our DFT code, PBE relaxation (5 atoms, 128 k-points, 4 steps): 4 s on 4 vCPUs (Intel Xeon)"}, {"method": "PBEsol", "program": "our DFT code", "values": {"volume": 12.67, "a": 3.987}, "vCPU_hours": 0.023, "longest_run": "Our DFT code, PBEsol relaxation (5 atoms, 128 k-points, 4 steps): 4 s on 4 vCPUs (Intel Xeon)"}, {"method": "revPBE", "program": "our DFT code", "values": {"volume": 13.29, "a": 4.05}, "vCPU_hours": 0.024, "longest_run": "Our DFT code, revPBE relaxation (5 atoms, 128 k-points, 5 steps): 5 s on 4 vCPUs (Intel Xeon)"}, {"method": "RPBE", "program": "our DFT code", "values": {"volume": 13.37, "a": 4.058}, "vCPU_hours": 0.027, "longest_run": "Our DFT code, RPBE relaxation (5 atoms, 128 k-points, 5 steps): 5 s on 4 vCPUs (Intel Xeon)"}], "GGAs with dispersion forces": [{"method": "BEEF-vdW", "program": "VASP 6.6.1", "values": {"volume": 13.19, "a": 4.04}}, {"method": "optB86b-vdW", "program": "VASP 6.6.1", "values": {"volume": 12.84, "a": 4.004}}, {"method": "optB88-vdW", "program": "VASP 6.6.1", "values": {"volume": 12.94, "a": 4.015}}, {"method": "PBE+D3", "program": "our DFT code", "values": {"volume": 12.84, "a": 4.004}, "vCPU_hours": 0.024, "longest_run": "Our DFT code, PBE+D3 relaxation (5 atoms, 128 k-points, 4 steps): 4 s on 4 vCPUs (Intel Xeon)"}, {"method": "rev-vdW-DF2", "program": "VASP 6.6.1", "values": {"volume": 12.86, "a": 4.006}}, {"method": "revPBE+D3", "program": "our DFT code", "values": {"volume": 12.86, "a": 4.006}, "vCPU_hours": 0.022, "longest_run": "Our DFT code, revPBE+D3 single point (5 atoms, 128 k-points, spin-polarised): 2 s on 4 vCPUs (Intel Xeon)"}, {"method": "rVV10", "program": "VASP 6.6.1", "values": {"volume": 13.16, "a": 4.037}}, {"method": "vdW-DF-cx", "program": "VASP 6.6.1", "values": {"volume": 12.76, "a": 3.996}}, {"method": "vdW-DF2", "program": "VASP 6.6.1", "values": {"volume": 13.56, "a": 4.077}}, {"method": "vdW-DF3-opt2", "program": "VASP 6.6.1", "values": {"volume": 12.81, "a": 4.001}}], "meta-GGAs": [{"method": "LAK", "program": "VASP 6.6.1", "values": {"volume": 12.98, "a": 4.019}}, {"method": "MS2", "program": "VASP 6.6.1", "values": {"volume": 12.75, "a": 3.995}}, {"method": "revTPSS", "program": "VASP 6.6.1", "values": {"volume": 12.9, "a": 4.011}}, {"method": "r²SCAN", "program": "our DFT code", "values": {"volume": 12.76, "a": 3.996}, "vCPU_hours": 0.026, "longest_run": "Our DFT code, r²SCAN single point (5 atoms, 128 k-points, spin-polarised): 3 s on 4 vCPUs (AMD EPYC)"}, {"method": "r²SCAN", "program": "VASP 6.6.1", "values": {"volume": 12.77, "a": 3.997}}, {"method": "r²SCAN+D3", "program": "our DFT code", "values": {"volume": 12.67, "a": 3.986}, "vCPU_hours": 0.028, "longest_run": "Our DFT code, r²SCAN+D3 single point (5 atoms, 128 k-points, spin-polarised): 5 s on 4 vCPUs (Intel Xeon)"}, {"method": "r²SCAN+D4", "program": "our DFT code", "values": {"volume": 12.71, "a": 3.99}, "vCPU_hours": 0.026, "longest_run": "Our DFT code, r²SCAN+D4 relaxation (5 atoms, 128 k-points, 4 steps): 4 s on 4 vCPUs (Intel Xeon)"}, {"method": "r²SCAN+rVV10", "program": "our DFT code", "values": {"volume": 12.68, "a": 3.987}, "vCPU_hours": 0.031, "longest_run": "Our DFT code, r²SCAN+rVV10 relaxation (5 atoms, 128 k-points, 4 steps): 6 s on 4 vCPUs (Intel Xeon)"}, {"method": "SCAN", "program": "VASP 6.6.1", "values": {"volume": 12.71, "a": 3.99}}], "hybrid functionals": [{"method": "B3LYP", "program": "our DFT code", "values": {"volume": 12.94, "a": 4.014}, "vCPU_hours": 0.12, "longest_run": "Our DFT code, B3LYP relaxation (5 atoms, 5×5×5 k-mesh, 4 steps): 17 s on 16 vCPUs (AMD EPYC)"}, {"method": "HSE06", "program": "our DFT code", "values": {"volume": 12.62, "a": 3.981}, "vCPU_hours": 0.11, "longest_run": "Our DFT code, HSE06 relaxation (5 atoms, 5×5×5 k-mesh, 4 steps): 15 s on 16 vCPUs (AMD EPYC)"}, {"method": "HSE06+D3", "program": "our DFT code", "values": {"volume": 12.36, "a": 3.954}, "vCPU_hours": 0.12, "longest_run": "Our DFT code, HSE06+D3 relaxation (5 atoms, 5×5×5 k-mesh, 4 steps): 14 s on 16 vCPUs (AMD EPYC)"}, {"method": "HSEsol", "program": "our DFT code", "values": {"volume": 12.38, "a": 3.956}, "vCPU_hours": 0.13, "longest_run": "Our DFT code, HSEsol relaxation (5 atoms, 5×5×5 k-mesh, 4 steps): 20 s on 16 vCPUs (Intel Xeon)"}, {"method": "PBE0", "program": "our DFT code", "values": {"volume": 12.61, "a": 3.981}, "vCPU_hours": 0.1, "longest_run": "Our DFT code, PBE0 relaxation (5 atoms, 5×5×5 k-mesh, 4 steps): 13 s on 16 vCPUs (AMD EPYC)"}, {"method": "r²SCAN0", "program": "our DFT code", "values": {"volume": 12.48, "a": 3.966}, "vCPU_hours": 0.14, "longest_run": "Our DFT code, r²SCAN0 relaxation (5 atoms, 5×5×5 k-mesh, 4 steps): 21 s on 16 vCPUs (AMD EPYC)"}, {"method": "r²SCANh", "program": "our DFT code", "values": {"volume": 12.64, "a": 3.984}, "vCPU_hours": 0.1, "longest_run": "Our DFT code, r²SCANh relaxation (5 atoms, 5×5×5 k-mesh, 4 steps): 13 s on 16 vCPUs (AMD EPYC)"}]}, "without_a_value": [{"methods": ["OFR2 in VASP"], "why": "Our set-up doesn't run it."}]}